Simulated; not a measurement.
{"formula": "BaY2S4", "space_group": "Pnma", "property": "core-level shift in X-ray photoemission", "of": {"line": "Ba 3d", "reference": "barium, in space group 229"}, "method": {"name": "r²SCAN without spin–orbit coupling, with a core electron taken out of one atom in a supercell of 84 atoms, and the valence electrons relaxed (ΔSCF). Our own script subtracts the reference crystal's result", "program": "VASP 6.6.1, with our DFT code and pydefect 0.10.1 for a charged supercell's images", "known_error": "In our tests on 31 lines of mostly covalent crystals with a gap and no oxygen or halogen, it missed the measured shifts by 0.3 eV on average, usually too high, and by about 0.9 in diamond, AlN and ZnS, while in ionic oxides most shifts were about 1 eV too high."}, "notes": ["The hole leaves the supercell charged. The screening part includes a correction of +0.29 eV for its periodic images, with the electrons' permittivity of 5.3 to 5.6 that our DFT code gives in r²SCAN.", "Counted from the valence band's top, as the known error's measurements of such crystals are too, a shift tells as much of that top as of the atom's charge. Counted from the Fermi level, as most spectra are, the line would lie higher by up to that top's real distance from the conduction band. The top is r²SCAN's, whose error differs between kinds of state, so a small shift between two crystals with unlike tops may be the functional's.", "A positive shift is a higher binding energy than the reference's. The initial-state part is from the level's depth in the ground state, and the screening part is positive where the hole is screened less well than in the reference. Satellites, vibrations and surfaces are left out.", "The level's depth is from the crystal's own cell, and the screening part from two runs of the supercell with the same settings, with the hole and without. There the hole's atom is a species of its own, and the others may have softer PAW files.", "The reference was calculated at its measured structure.", "The remaining notes are on the crystal's structure and ground state.", "The gap in r²SCAN+rVV10 is typically 20 to 30% too narrow, by our tests."], "structure": {"cell": {"a": 12.217, "b": 4.031, "c": 14.492}, "sites": [["Ba", "4c", 0.2424, 0.25, 0.1618], ["Y", "4c", 0.0678, 0.25, 0.3916], ["Y", "4c", 0.0788, 0.25, 0.8984], ["S", "4c", 0.0818, 0.25, 0.5774], ["S", "4c", 0.2925, 0.25, 0.8358], ["S", "4c", 0.3748, 0.25, 0.5234], ["S", "4c", 0.478, 0.25, 0.283]], "relaxed_in": "r²SCAN+rVV10", "starting_structure": "a calculated one from the Materials Project"}, "values": {"binding_energy_from_the_valence_band_top_eV": 779.03, "binding_energy_shift_eV": -1.47, "initial_state_part_eV": -2.9, "screening_part_eV": 1.43, "counted_from": "the valence band's top", "reference_counted_from": "the Fermi level"}, "ground_state": {"method": "r²SCAN+rVV10", "program": "our DFT code", "energy_above_hull_meV_per_atom": 0, "magnetic_order": "none"}, "run_times": {"this_property": ["Our DFT code, r²SCAN DFPT permittivity and Born charges with their ground state (28 atoms, 24 k-points, further k-points of its own for the field's response): 65 s on 16 vCPUs (AMD EPYC).", "pydefect, image-charge correction: 3 s on 4 vCPUs (AMD EPYC).", "Its runs, timed or not, include those on its reference."]}}